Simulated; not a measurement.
{"formula": "Sn(IO3)4", "space_group": "P-1", "property": "lattice thermal conductivity", "of": {"temperature_K": 300}, "method": {"name": "the phonons' Boltzmann equation with three-phonon, four-phonon and isotope scattering, and wave-like tunnelling between branches, on forces from r²SCAN+rVV10", "program": "The DFT code, phono3py 4.13 and FourPhonon 1.3, with our own scripts for the force constants", "known_error": "In our test of r²SCAN+rVV10 near 300 K on 14 crystals of layers or chains, and none of molecules, it was typically a factor of 1.4 from the measured value, and mostly too high."}, "notes": ["The conductivity is a mean over directions, for the perfect lattice as it is at 0 K, whether or not that survives to this temperature.", "The force constants were fitted to the forces in 142 randomly displaced supercells, with Born charges found by perturbation theory with r²SCAN.", "Across weak bonds the value is the least sure: in three layered crystals, other random supercells moved it by 11 to 24%, and the ratio of the best direction to the worst by up to 37%.", "The strongest bonds set the cubic forces' share, which says little of a loosely held atom.", "The carriers' medians are weighted by the heat that each mode carries, and that of the free path needn't be the product of the other two. These medians follow whichever modes still carry the heat, so more scattering can raise them.", "Branches are counted from the lowest at each wavevector.", "The phonons' mesh has 405 wavevectors, and a listed mode's share of the heat is that of all its equivalent wavevectors together. The modes nearest Γ also stand for the longer waves that the mesh misses, so their shares, and those of the lowest frequencies, depend on the mesh. The four-phonon rates are sampled at random, so the lifetime and share of a mode that is scattered mostly that way can be far off.", "Tunnelling between branches is in the conductivity, and is left out of the shares of the heat and of the medians.", "An element's sites are numbered in the order in which the structure lists them.", "Wavevectors q are in the reciprocal axes of the conventional cell.", "The values leave out spin–orbit coupling.", "The remaining notes are on the crystal's structure and ground state.", "The gap in r²SCAN+rVV10 is typically 20 to 30% too narrow, by our tests."], "structure": {"cell": {"a": 5.054, "b": 6.196, "c": 8.338, "alpha": 88.43, "beta": 88.81, "gamma": 89.26}, "sites": [["Sn", "1a", 0, 0, 0], ["I", "2i", 0.0142, 0.2946, 0.6544], ["I", "2i", 0.4969, 0.2293, 0.2598], ["O", "2i", 0.1435, 0.2515, 0.8605], ["O", "2i", 0.1585, 0.563, 0.6209], ["O", "2i", 0.2143, 0.0563, 0.2], ["O", "2i", 0.2672, 0.1377, 0.5533], ["O", "2i", 0.3057, 0.7996, 0.9261], ["O", "2i", 0.3479, 0.4818, 0.2094]], "relaxed_in": "r²SCAN+rVV10", "starting_structure": "a measured one from the Crystallography Open Database"}, "values": {"conductivity_W_per_m_K": 1.8, "conductivity_by_axis_W_per_m_K": {"a": 2.0, "b": 1.6, "c": 1.9}, "principal_conductivities_W_per_m_K": [1.6, 1.9, 2.1], "isotopically_pure_conductivity_W_per_m_K": 1.8, "conductivity_in_100_nm_grains_W_per_m_K": 1.6, "conductivity_by_axis_within_one_100_nm_grain_W_per_m_K": {"a": 1.7, "b": 1.4, "c": 1.7}, "frequency_below_which_heat_is_carried_in_100_nm_grains_cm-1": {"50%": 52, "90%": 298}, "percent_of_heat_by_the_lowest_three_branches_in_100_nm_grains": 56, "lattice_thermal_diffusivity_mm2_per_s": 0.89, "isochoric_heat_capacity_MJ_per_m3_K": 2.07, "heat_carriers": {"median_free_path_nm": 8.2, "median_speed_km_per_s": 2.1, "median_lifetime_ps": 3.9, "percent_of_heat_capacity_that_carries_half_the_heat": 1.6}, "frequency_below_which_heat_is_carried_cm-1": {"50%": 44, "90%": 254}, "percent_of_heat_by_frequency_cm-1": {"0 to 100": 78, "100 to 200": 10, "200 to 300": 4, "300 to 400": 2, "400 to 500": 0, "500 to 600": 0, "600 to 700": 2, "over 700": 3}, "percent_of_heat_by_branch": {"1": 23, "2": 23, "3": 16, "4": 4, "5": 3, "6": 2, "7 to 51": 28}, "modes_that_carry_the_most_heat": [{"branch": 3, "at": "q = (0, 1/9, 0)", "equivalent_wavevectors": 2, "frequency_cm-1": 20, "speed_km_per_s": 3.9, "lifetime_ps": 24, "percent_of_heat": 2.8}, {"branch": 3, "at": "q = (1/9, 0, 0)", "equivalent_wavevectors": 2, "frequency_cm-1": 26, "speed_km_per_s": 3.6, "lifetime_ps": 19, "percent_of_heat": 2.5}, {"branch": 2, "at": "q = (0, 1/9, 0)", "equivalent_wavevectors": 2, "frequency_cm-1": 17, "speed_km_per_s": 3.0, "lifetime_ps": 27, "percent_of_heat": 1.9}, {"branch": 1, "at": "q = (0, 1/9, 0)", "equivalent_wavevectors": 2, "frequency_cm-1": 13, "speed_km_per_s": 2.6, "lifetime_ps": 30, "percent_of_heat": 1.5}, {"branch": 2, "at": "q = (1/9, 0, 0)", "equivalent_wavevectors": 2, "frequency_cm-1": 21, "speed_km_per_s": 3.3, "lifetime_ps": 13, "percent_of_heat": 1.5}, {"branch": 2, "at": "q = (0, 0, 1/5)", "equivalent_wavevectors": 2, "frequency_cm-1": 20, "speed_km_per_s": 3.1, "lifetime_ps": 13, "percent_of_heat": 1.4}, {"branch": 1, "at": "q = (1/9, −1/9, 0)", "equivalent_wavevectors": 2, "frequency_cm-1": 16, "speed_km_per_s": 2.7, "lifetime_ps": 23, "percent_of_heat": 1.4}, {"branch": 1, "at": "q = (1/9, 0, 0)", "equivalent_wavevectors": 2, "frequency_cm-1": 15, "speed_km_per_s": 2.1, "lifetime_ps": 31, "percent_of_heat": 1.4}], "heat_capacity_weighted_anharmonic_linewidth_percent_of_frequency": 3.4, "cubic_forces_at_classical_thermal_displacements_percent_of_harmonic": 16, "four_phonon_percent_of_heat_carrying_phonons_scattering": 22, "tunnelling_percent_of_conductivity": 19}, "ground_state": {"method": "r²SCAN+rVV10", "program": "dft", "energy_above_hull_meV_per_atom": 4, "magnetic_order": "none"}, "notes_on_the_results": {"notes": ["The direction of the lowest principal value lies 23° from the normal to a and c.", "The conductivity would be 26% higher without four-phonon scattering, and unchanged in the relaxation-time approximation.", "Our own correction for the longest sound waves, which phono3py's mesh samples poorly, gives 10% of the conductivity.", "The grains' walls are taken to scatter every phonon. The conductivity in grains includes 0.36 W/(m K) of tunnelling, which was calculated again with the walls' scattering added to the modes' widths. The values by axis within one grain include tunnelling.", "Tunnelling isn't calculated again for the mean values without four-phonon scattering and with one isotope of each element, but is held at 0.36 W/(m K).", "By the fitted force constants, the lowest optical mode at Γ is 45 cm⁻¹, with 58% of its kinetic energy on O (16% on O5 and 13% on O4) and 42% on I (28% on I1 and 13% on I2); and the lowest mode of the waves that double the cell, at q = (0, 0, 1/2), is 38 cm⁻¹, with 57% of its kinetic energy on I (37% on I2 and 20% on I1), 22% on Sn and 21% on O. Under 40 cm⁻¹ the fit can be off by tens of cm⁻¹, and can hide a weak instability. A mode can be low because its atoms are heavy, so these shares needn't show which atom is held most loosely.", "A separate calculation of its harmonic spectrum, by frozen waves, found no imaginary mode at its own wavevectors."]}, "run_times": {"this_property": ["Drawing of randomly displaced supercells: 2 s on 4 vCPUs (AMD EPYC).", "r²SCAN+rVV10 single point, 126 runs: from 7 s (85 atoms, 2 k-points) to 23 s (85 atoms, 2×2×2 k-mesh) on 16 vCPUs (AMD EPYC), summing to 25 min.", "r²SCAN+rVV10 single point, 20 runs: from 17 s to 22 s (both of those: 51 atoms, 4 k-points) on 4 vCPUs (AMD EPYC), summing to 6.5 min.", "r²SCAN DFPT permittivity and Born charges with their ground state (17 atoms, 36 k-points, further k-points of its own for the field's response): 21 s on 16 vCPUs (AMD EPYC).", "phono3py and FourPhonon, phonon Boltzmann transport with three-phonon scattering and randomly sampled four-phonon processes, after a fit of force constants to given forces (17 atoms, 405 three-phonon q-points): 16 min on 16 vCPUs (AMD EPYC).", "Together these used 11 vCPU-hours."]}}